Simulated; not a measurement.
{"formula": "PdAg4Au5", "space_group": "P4/mmm", "property": "plasma frequency and Fermi velocity", "method": {"name": "r²SCAN", "program": "The DFT code and BoltzTraP2 26.3.1", "known_error": "In our tests on 28 metals, its plasma frequencies missed the measured ones by 13% in the median and were mostly too high, most of all in the magnets Fe and FeSn, at 1.7 and 2.6 times the measured."}, "notes": ["BoltzTraP2 interpolated the bands from 312 irreducible k-points. The sums over the Fermi surface are at 300 K, without spin–orbit coupling. The plasma frequency is Drude's, unscreened. All electrons are taken to have one mean free path λ, which isn't calculated. Correlations that make electrons heavier are left out."], "values": {"plasma_frequency_eV": 7.4, "rms_fermi_velocity_1e5_m_per_s": 11.0, "resistivity_times_mean_free_path_1e-16_ohm_m2": 10.6, "lowest_plasma_frequency_eV": 6.98, "highest_plasma_frequency_eV": 7.61, "resistivity_times_mean_free_path_along_best_axis_1e-16_ohm_m2": 9.55, "resistivity_times_mean_free_path_along_worst_axis_1e-16_ohm_m2": 13.7}, "structure": {"cell": {"a": 2.902, "c": 20.331}, "sites": [["Pd", "1a", 0, 0, 0], ["Ag", "2g", 0, 0, 0.1953], ["Ag", "2g", 0, 0, 0.3985], ["Au", "1d", 0.5, 0.5, 0.5], ["Au", "2h", 0.5, 0.5, 0.0949], ["Au", "2h", 0.5, 0.5, 0.2969]], "relaxed_in": "r²SCAN", "starting_structure": "a calculated one from the Alexandria database"}, "ground_state": {"method": "r²SCAN", "program": "dft", "energy_above_hull_meV_per_atom": 6, "magnetic_order": "none"}, "notes_on_the_results": {"notes": ["The plasma frequency is 7.61 eV in the ab plane and 6.98 along c, with a root mean square of 7.40. On their own k-mesh, these sums have 0.30 states per eV and atom at the Fermi level.", "The resistivity times λ is 9.55 × 10⁻¹⁶ Ω m² in the ab plane and 13.7 along c, with a harmonic mean of 10.6."]}, "run_times": {"this_property": ["r²SCAN single point with band energies (10 atoms, 256 k-points, bands at 63 k-points): 19 s on 4 vCPUs (AMD EPYC).", "r²SCAN single point with band energies, 4 runs (10 atoms, 256 k-points): from 12 s (bands at 155 k-points) to 21 s (bands at 312 k-points) on 16 vCPUs (AMD EPYC), summing to 74 s.", "BoltzTraP2, band interpolation and Boltzmann transport, 3 runs (10 atoms, 10 bands): from 15 s (155 irreducible k-points) to 21 s (312 irreducible k-points) on 4 vCPUs (AMD EPYC), summing to 55 s.", "Together these used 25 vCPU-minutes."]}}